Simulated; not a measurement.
{"formula": "MgCd5As2Cl6", "space_group": "P-3m1", "property": "spin–orbit splittings at the band edges", "method": {"name": "r²SCAN with spin–orbit coupling", "program": "dft", "known_error": "In our tests on 11 semiconductors with no atom heavier than tellurium, r²SCAN's split-off energies were typically 5% under the measured ones (in Carrier and Wei, arXiv:cond-mat/0403409), while its gaps are usually too narrow, and its spin splittings have had only one test against measurement (Sakano et al., arXiv:1205.3005)."}, "notes": ["The bands, and so the gap, were made self-consistent with spin–orbit coupling, with no atom moved.", "The crystal has an inversion, which with time reversal keeps every level twofold, so no band's spins are split.", "The remaining notes are on the crystal's structure and ground state.", "The gap in r²SCAN+rVV10 is typically 20 to 30% too narrow, by our tests."], "values": {"r²SCAN_gap_without_the_coupling_eV": 2.22, "r²SCAN_gap_with_the_coupling_eV": 2.22, "valence_top_at": "L", "conduction_bottom_at": "Γ", "valence_spin_splitting_meV": 0, "valence_spin_splitting_coefficient_α_eV_Å": 0, "conduction_spin_splitting_meV": 0, "conduction_spin_splitting_coefficient_α_eV_Å": 0}, "structure": {"cell": {"a": 7.618, "c": 7.194}, "sites": [["Mg", "1a", 0, 0, 0], ["Cd", "2d", "1/3", "2/3", 0.0141], ["Cd", "3f", 0.5, 0, 0.5], ["As", "2d", "1/3", "2/3", 0.6629], ["Cl", "6i", 0.1626, 0.8374, 0.1937]], "relaxed_in": "r²SCAN+rVV10", "starting_structure": "a calculated one, made by putting other elements into a structure from the Materials Project or the Crystallography Open Database and relaxing it with the learned potential PET-OMat"}, "ground_state": {"method": "r²SCAN+rVV10", "program": "dft", "energy_above_hull_meV_per_atom": 27, "magnetic_order": "none"}, "notes_on_the_results": {"notes": ["Without the coupling, neither edge is a threefold level that lies clear of the other bands, so no split-off energy is given."]}, "run_times": {"this_property": ["r²SCAN single point, 2 runs (14 atoms): 10 s (36 k-points) and 20 s (150 k-points) on 4 vCPUs (Intel Xeon).", "r²SCAN single point with band energies, 2 runs (14 atoms, 36 k-points): 14 s (bands at 40 k-points) and 27 s (bands at 19 k-points) on 4 vCPUs (Intel Xeon).", "r²SCAN+SOC single point with band energies (14 atoms, 36 k-points, with a search for the band edges over many further k-points): 19 s on 16 vCPUs (Intel Xeon).", "Together these used 9.8 vCPU-minutes."]}}